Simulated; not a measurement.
{"formula": "C6H3N3O9", "space_group": "P2_1", "property": "relaxed structure and formation energy", "method": {"name": "r²SCAN+rVV10", "program": "dft", "known_error": "On molecular and organic crystals with hydrogen in our tests, none with a Hubbard U, it put 14 formation energies 0.1 eV per atom below their measured enthalpies, and made volumes 5% too small, on average. Its competing phases and elements may have used any of our builds. Put on one zero, their energies agreed within 0.13 meV per atom in nine of ten, but about one magnetic run in fifty ended in another state."}, "notes": ["The hull is built from a list of measured and predicted phases of these elements, in the same method. Most of those were relaxed by a learned potential and then loosely by DFT, which in a few left the potential's cell as it was.", "The cohesive energy is relative to free atoms, and not to free molecules.", "An organic compound can lie far above the hull and still keep, since its bonds change only over high barriers.", "The groups are judged by their atoms' distances, and leave out bonds to metals.", "A label such as C1 counts that element's sites, in the structure's order.", "The formation energy is relative to graphite, H₂ molecules, O₂ molecules and N₂ molecules.", "Our list of phases has no other structure of this formula, so none was compared.", "In a crystal of molecules, the gap in r²SCAN+rVV10 was typically 35 to 45% narrower than by G₀W₀ in our tests."], "structure": {"cell": {"a": 8.057, "b": 6.166, "c": 9.035, "beta": 108.01}, "sites": [["C", "2a", 0.0562, 0, 0.181], ["C", "2a", 0.0661, 0.8833, 0.715], ["C", "2a", 0.1159, 0.3453, 0.3297], ["C", "2a", 0.121, 0.5505, 0.866], ["C", "2a", 0.1754, 0.1486, 0.28], ["C", "2a", 0.1859, 0.7354, 0.8126], ["H", "2a", 0.2385, 0.8191, 0.1713], ["H", "2a", 0.3435, 0.42, 0.4416], ["H", "2a", 0.3787, 0.8878, 0.7949], ["O", "2a", 0.0358, 0.2186, 0.5999], ["O", "2a", 0.1079, 0.8242, 0.1276], ["O", "2a", 0.2241, 0.4845, 0.4168], ["O", "2a", 0.2319, 0.2182, 0.9642], ["O", "2a", 0.29, 0.0681, 0.6643], ["O", "2a", 0.3388, 0.506, 0.0969], ["O", "2a", 0.3546, 0.7626, 0.8554], ["O", "2a", 0.4084, 0.9333, 0.2801], ["O", "2a", 0.4617, 0.2308, 0.411], ["N", "2a", 0.132, 0.0671, 0.6565], ["N", "2a", 0.2398, 0.4152, 0.9823], ["N", "2a", 0.3553, 0.1025, 0.3252]], "relaxed_in": "r²SCAN+rVV10", "before_relaxation": {"source": "a measured one from the Crystallography Open Database", "space_group": "P2_1", "cell": {"a": 8.397, "b": 6.083, "c": 9.671, "beta": 111.53}, "sites": [["C", "2a", 0.0503, 0, 0.176], ["C", "2a", 0.066, 0.8686, 0.7118], ["C", "2a", 0.1125, 0.3334, 0.3324], ["C", "2a", 0.1224, 0.5477, 0.8675], ["C", "2a", 0.1685, 0.1442, 0.278], ["C", "2a", 0.1839, 0.7234, 0.8099], ["H", "2a", 0.188, 0.8067, 0.155], ["H", "2a", 0.32, 0.4157, 0.45], ["H", "2a", 0.374, 0.8397, 0.805], ["O", "2a", 0.039, 0.2116, 0.6053], ["O", "2a", 0.0934, 0.8252, 0.1162], ["O", "2a", 0.2175, 0.4741, 0.4241], ["O", "2a", 0.249, 0.2136, 0.9582], ["O", "2a", 0.2754, 0.0387, 0.6506], ["O", "2a", 0.3301, 0.4954, 0.0983], ["O", "2a", 0.3523, 0.7423, 0.8545], ["O", "2a", 0.3954, 0.9275, 0.2803], ["O", "2a", 0.452, 0.219, 0.4146], ["N", "2a", 0.1278, 0.0524, 0.6519], ["N", "2a", 0.2441, 0.4079, 0.9813], ["N", "2a", 0.3476, 0.0947, 0.3267]]}}, "values": {"formation_energy_eV_per_atom": -0.375, "energy_above_hull_meV_per_atom": 625, "cohesive_energy_eV_per_atom": 4.82, "band_gap_eV": 2.48, "gap_is_direct": false, "least_direct_gap_eV": 2.52, "density_g_per_cm3": 2.03, "volume_Å3_per_atom": 10.16, "magnetic_order": "none", "covalent_groups_of_non_metals_per_formula_unit": {"C6H3N3O9": 1}, "dimensions_of_bonding": 0, "is_polar": true, "nearest_neighbours_Å": {"H–O": 1.0, "O–N": 1.22, "C–O": 1.3, "C–C": 1.39}, "neighbours": {"C1, C3 and C6": "1 O at 1.30 to 1.31 Å and 2 C at 1.39 to 1.43 Å", "C2, C4 and C5": "2 C at 1.39 to 1.43 Å and 1 N at 1.41 to 1.45 Å", "H1, H2 and H3": "1 O at 1.00 Å, facing 1 O at 1.58 to 1.62 Å (O–H···O 144 to 147°)", "O1, O4, O5, O6, O8 and O9": "1 N at 1.22 to 1.25 Å", "O2, O3 and O7": "1 H at 1.00 Å and 1 C at 1.30 to 1.31 Å", "N1, N2 and N3": "2 O at 1.22 to 1.25 Å (120 to 124° apart) and 1 C at 1.41 to 1.45 Å"}, "lowest_mixture_of_other_formulas": [{"formula": "C3H3O3N3", "space_group": "C2/c", "share_of_atoms": 0.571, "formation_energy_eV_per_atom": -0.711, "structure_is_from": "the Materials Project"}, {"formula": "CO2", "space_group": "Pa-3", "share_of_atoms": 0.429, "formation_energy_eV_per_atom": -1.384, "structure_is_from": "the Materials Project"}], "energy_above_that_mixture_meV_per_atom": 625}, "measured": ["The calculation began from the structure of COD 2005703 (doi:10.1107/S0108270196009523).", "Measured: volume 10.94 Å³/atom (293 K, diffraction)."], "notes_on_the_results": {"notes": ["DFT reaches this structure both by itself and after a learned potential has taken the relaxation's first steps. No distortion of lower symmetry was looked for, except any that an order of spins or orbitals brings, so the crystal may be unstable against one.", "Its volume ends 7% smaller and its cell's c ends 7% shorter than in the measured structure from which it began. The calculation leaves out thermal and zero-point expansion.", "The strongest bonds, judged by their lengths, form separate C₆H₃O₉N₃ groups, and the shortest contact between those is H–O at 2.27 Å. Between atoms other than H it is O–O at 2.78 Å.", "The relaxed crystal is itself among the listed phases, and the Materials Project or the COD lists a sample in its space group.", "No moments survive from a start with parallel spins.", "The band gap is indirect, from Γ to the zone-boundary point k = (0.5, 0, −0.5). The least direct gap lies at a point near k = (0.25, 0, −0.08). Here k is in the reciprocal axes of the conventional cell."]}, "run_times": {"relaxation_and_ground_state": ["The learned potential PET-MAD, first guess at the structure, which DFT may not use (42 atoms): 30 s on 4 vCPUs (AMD EPYC).", "r²SCAN+rVV10 single point, 2 runs (42 atoms, 24 k-points, spin-polarised): 11 to 22 s each on 16 vCPUs.", "r²SCAN+rVV10 relaxation, 5 runs (42 atoms): from 8 s (24 k-points, 2 steps) to 39 s (18 k-points, 9 steps) on 16 vCPUs, summing to 1.9 min.", "r²SCAN+rVV10 single point with band energies, 2 runs (42 atoms, 24 k-points): 15 s (bands at 26 k-points) and 71 s (bands at 76 k-points) on 16 vCPUs.", "Together these used 64 vCPU-minutes."]}}